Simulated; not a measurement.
{"material": "amorphous SiO₂/largely crystalline HfO₂ with an oxide layer of 75% Be and 25% Ce", "family": "dipole layers between amorphous silica and largely crystalline hafnia", "design": {"dopant": "Be", "codopant": "Ce", "share": 25}, "added_cations_1e14_per_cm2": {"Be": 5.44, "Ce": 1.81}, "method": "Learned potentials made this structure. NEP89 quenched the two films, and PET-MAD relaxed them, and then, with every mass set to 25 u, melted the middle of the stack at 5000 K, held it at 3200 K for 4.5 ps, cooled it to 1400 K in 9 ps and then to 100 K, and relaxed it. r²SCAN at 500 eV (PAW, Γ point, dipole correction) then relaxed it for up to 12 steps, towards 0.12 eV/Å. Atoms tagged 0 stayed where the potentials put them, and those tagged 2 moved as one body. The undoped stacks' and crystalline oxides' values were calculated beforehand in the DFT code, with the same PAW files. A threshold shift is the vacuum step of a blank, which is the same stack with a layer of HfO₂, less this stack's.", "check_against_measurements": "This method missed its check: for six elements, differences between mean shifts were 0.32 V off, where 0.25 was allowed and predicting no change gives 0.44. That supports a large change's direction, and not its size. The other quantities are unchecked. No measured shift was compared for Be. No measured shift was compared for Ce.", "limits": "There is no silicon channel, gate metal or fixed charge, and the layer was put at the interface by hand. The potentials have no explicit long-range electrostatics. PET-MAD's energies favour large dipoles more than r²SCAN's do, so it probably exaggerates differences between layers. The slab's free faces can set its gap. The melt's height is fixed by an assumed volume for each oxide, which the added thickness mostly repeats.", "note": "This is one small glass. Its step scatters from glass to glass by 0.6 to 1.2 V, depending on the layer, so only the mean of many is a prediction. A state's shares are as the DFT code divides it among the atoms, and another division would give other shares.", "zero_of_the_shifts": "The blank only adds HfO₂ to HfO₂, which should shift nothing, yet its vacuum step lies 0.26 ± 0.05 V from that of the stack with no layer, for an unknown cause. So the zero of these shifts is unsure by about that much, and those from the blank were mostly more negative than the measured ones. This layer's mean shift is negative from the blank and positive from the stack with no layer, so the calculation doesn't show which way it moves a threshold.", "threshold_shift_of_all_cells_V": {"mean": -0.1, "standard_error": 0.067, "cells": 124, "mean_from_the_stack_with_no_layer": 0.153}, "r2SCAN": {"vacuum_step_hafnia_less_silica_eV": -2.092, "slab_gap_eV": 0.618, "highest_filled_state_shares": {"O": 0.94, "Si": 0.04, "Hf": 0.0, "Be": 0.02, "Ce": 0.0}, "lowest_empty_state_shares": {"O": 0.04, "Si": 0.0, "Hf": 0.0, "Be": 0.0, "Ce": 0.95}, "threshold_shift_V": 0.548, "largest_force_left_eV_per_angstrom": 0.104, "dopants": {"Be": {"effective_coordination_number": 3.4, "oxygen_bond_angstrom": 1.596, "share_of_its_oxygens_on_Si": 0.56, "share_of_its_oxygens_on_Hf": 0.5}, "Ce": {"effective_coordination_number": 5.33, "oxygen_bond_angstrom": 2.261, "share_of_its_oxygens_on_Si": 0.5, "share_of_its_oxygens_on_Hf": 0.5}}, "Si_O_Si_bridges": 41, "oxygens_on_one_Si": 14, "O_O_bonds": 0}, "structure_from_the_learned_potentials": {"cell_angstrom": [10.5, 10.5, 28.0], "elements": "O Si Si Si O O O Si O O O O O O O Si O O Si Si O O Si O O Si O O Si O Si O Si O Si O O O Si O O O O O Si Si O O O Si O O O O Si O O Si O O O O O Si O Si O Si Si Si O O O O O Hf O Hf O O Hf Hf Hf Hf Hf O O O Hf O O O O Hf O Hf O O O O O O O O O O O O O Hf O Hf Hf O Hf Hf O O O O Hf Hf O O O Hf O O Hf O Hf Hf Hf O O O Hf O O O O Hf O O Be O Ce O O O Be Ce O Be Be O Be O O Be O O", "tags": "111010100110101011000100100011101000011111101111011010101000010100111010111121111111212121222221221212221222122122211111211122211122221122122121111111111111111111", "positions_angstrom": [[7.118, 4.825, 14.071], [6.433, 9.584, 10.392], [2.832, 6.78, 13.291], [6.634, 8.382, 7.406], [4.751, 0.702, 12.888], [3.826, 2.789, 8.721], [7.936, 9.963, 10.961], [9.465, 2.589, 8.174], [0.504, 2.255, 7.71], [4.381, 6.818, 12.977], [1.274, 8.516, 10.036], [0.215, 10.23, 7.667], [3.728, 7.605, 10.549], [9.564, 5.928, 5.986], [5.357, 0.318, 10.314], [0.152, 10.073, 6.032], [9.643, 2.977, 16.905], [9.164, 3.269, 13.484], [8.408, 1.641, 5.737], [4.251, 2.934, 7.181], [5.741, 6.997, 7.408], [2.948, 10.053, 11.329], [5.97, 5.375, 7.329], [7.142, 5.053, 6.265], [7.64, 4.277, 11.451], [5.689, 0.572, 5.999], [8.088, 7.968, 6.863], [10.138, 7.206, 8.297], [0.22, 2.099, 10.734], [0.689, 3.596, 11.404], [6.404, 4.868, 10.446], [8.391, 1.663, 7.372], [3.894, 3.276, 10.234], [6.766, 9.087, 8.848], [2.854, 0.858, 6.045], [1.548, 0.157, 5.373], [4.211, 0.313, 5.329], [1.191, 1.13, 9.885], [0.15, 7.384, 9.796], [2.855, 0.586, 17.439], [5.313, 3.707, 10.791], [8.062, 8.02, 12.854], [2.851, 4.503, 10.267], [4.683, 4.481, 6.882], [6.89, 5.668, 15.416], [2.551, 8.502, 11.081], [2.533, 6.417, 14.889], [9.435, 2.383, 9.794], [3.076, 2.492, 6.12], [5.293, 1.888, 13.832], [0.712, 5.986, 10.383], [6.43, 4.784, 8.765], [9.296, 7.73, 10.572], [9.149, 4.119, 7.777], [7.634, 3.73, 12.989], [2.651, 0.53, 7.655], [6.054, 6.321, 10.87], [9.586, 7.378, 6.763], [9.504, 0.503, 5.338], [8.792, 3.213, 5.338], [6.974, 1.133, 5.148], [3.425, 2.035, 11.14], [6.045, 9.573, 6.493], [4.151, 0.603, 11.392], [5.433, 1.809, 7.036], [8.686, 4.574, 6.283], [10.064, 9.435, 12.494], [8.845, 8.797, 11.662], [1.633, 4.964, 11.168], [1.196, 0.878, 8.289], [1.373, 10.495, 19.283], [10.424, 8.464, 5.866], [8.459, 2.658, 19.194], [4.784, 2.634, 19.163], [1.388, 3.075, 18.967], [8.495, 6.666, 17.599], [10.125, 1.284, 21.036], [3.26, 3.953, 18.639], [6.545, 7.59, 17.496], [8.391, 5.191, 19.057], [4.837, 1.342, 17.366], [10.04, 3.981, 18.626], [10.152, 9.428, 18.798], [6.57, 9.179, 18.73], [6.625, 5.062, 22.425], [2.736, 5.547, 17.384], [4.877, 9.014, 22.789], [6.622, 10.439, 17.069], [4.877, 7.646, 21.319], [5.003, 5.181, 18.65], [3.121, 3.812, 20.839], [6.625, 6.53, 21.03], [10.129, 3.812, 20.842], [10.125, 5.061, 22.428], [3.123, 1.283, 21.034], [8.285, 1.312, 17.577], [4.872, 3.765, 22.79], [1.378, 9.011, 22.791], [2.008, 7.974, 12.561], [10.124, 6.531, 21.035], [8.234, 1.041, 15.521], [1.377, 3.764, 22.802], [1.374, 0.954, 22.852], [8.375, 0.958, 22.85], [4.883, 10.412, 18.852], [8.372, 6.209, 22.849], [6.632, 3.81, 20.842], [4.876, 0.956, 22.844], [7.316, 4.98, 16.866], [4.876, 2.396, 21.318], [6.633, 9.06, 20.836], [9.912, 2.08, 15.114], [1.375, 7.646, 21.316], [1.374, 6.208, 22.849], [8.376, 7.648, 21.317], [1.298, 7.128, 16.786], [6.598, 2.491, 17.432], [1.317, 7.958, 18.911], [1.024, 3.151, 14.31], [10.367, 0.602, 17.465], [10.125, 10.308, 22.422], [3.058, 9.407, 18.745], [3.136, 8.178, 17.055], [5.449, 1.187, 15.301], [3.127, 6.532, 21.034], [6.628, 10.311, 22.421], [10.127, 9.06, 20.835], [9.844, 8.264, 17.143], [6.7, 4.028, 18.689], [8.415, 7.914, 19.234], [1.374, 2.399, 21.325], [8.377, 2.4, 21.323], [3.124, 10.307, 22.421], [8.38, 3.766, 22.8], [5.308, 5.983, 15.67], [8.306, 10.382, 18.981], [3.124, 5.06, 22.426], [6.629, 1.282, 21.031], [4.728, 7.927, 19.193], [4.877, 6.208, 22.852], [8.379, 9.014, 22.792], [4.617, 6.772, 17.413], [3.124, 9.059, 20.834], [6.974, 9.524, 14.422], [4.961, 7.236, 11.499], [3.635, 3.058, 16.863], [2.907, 4.214, 15.066], [0.426, 7.714, 15.046], [0.137, 0.336, 14.523], [2.111, 5.364, 12.66], [0.158, 0.208, 13.004], [9.227, 8.783, 14.765], [4.254, 3.128, 13.973], [1.373, 0.862, 17.98], [6.772, 0.19, 15.43], [5.867, 8.734, 11.697], [0.218, 3.122, 12.929], [6.7, 2.418, 13.223], [0.075, 1.53, 12.226], [6.687, 8.77, 13.093], [8.051, 6.844, 15.494], [10.442, 5.677, 17.491]]}, "structure_after_r2SCAN": {"cell_angstrom": [10.5, 10.5, 28.0], "elements": "O Si Si Si O O O Si O O O O O O O Si O O Si Si O O Si O O Si O O Si O Si O Si O Si O O O Si O O O O O Si Si O O O Si O O O O Si O O Si O O O O O Si O Si O Si Si Si O O O O O Hf O Hf O O Hf Hf Hf Hf Hf O O O Hf O O O O Hf O Hf O O O O O O O O O O O O O Hf O Hf Hf O Hf Hf O O O O Hf Hf O O O Hf O O Hf O Hf Hf Hf O O O Hf O O O O Hf O O Be O Ce O O O Be Ce O Be Be O Be O O Be O O", "tags": "111010100110101011000100100011101000011111101111011010101000010100111010111121111111212121222221221212221222122122211111211122211122221122122121111111111111111111", "positions_angstrom": [[6.84, 4.77, 14.027], [6.355, 9.676, 10.32], [2.825, 6.846, 13.19], [6.634, 8.382, 7.406], [4.517, 0.648, 12.792], [3.826, 2.789, 8.721], [7.83, 10.034, 10.958], [9.465, 2.589, 8.174], [0.504, 2.255, 7.71], [4.382, 6.911, 12.908], [1.149, 8.481, 10.032], [0.215, 10.23, 7.667], [3.599, 7.481, 10.47], [9.564, 5.928, 5.986], [5.33, 0.447, 10.213], [0.152, 10.073, 6.032], [9.137, 3.115, 16.831], [8.888, 3.169, 13.462], [8.408, 1.641, 5.737], [4.251, 2.934, 7.181], [5.741, 6.997, 7.408], [2.935, 10.024, 11.026], [5.97, 5.375, 7.329], [7.142, 5.053, 6.265], [7.465, 4.251, 11.43], [5.689, 0.572, 5.999], [8.088, 7.968, 6.863], [10.138, 7.206, 8.297], [0.146, 2.065, 10.748], [0.544, 3.56, 11.494], [6.304, 4.939, 10.42], [8.391, 1.663, 7.372], [3.737, 3.342, 10.196], [6.766, 9.087, 8.848], [2.854, 0.858, 6.045], [1.548, 0.157, 5.373], [4.211, 0.313, 5.329], [1.14, 1.128, 9.893], [0.011, 7.37, 9.818], [2.383, 0.699, 17.271], [5.055, 3.964, 10.81], [7.809, 8.039, 12.76], [2.541, 4.423, 10.139], [4.683, 4.481, 6.882], [6.513, 5.662, 15.314], [2.486, 8.48, 10.968], [2.456, 6.494, 14.759], [9.389, 2.383, 9.789], [3.076, 2.492, 6.12], [4.971, 1.9, 13.698], [0.472, 5.976, 10.497], [6.43, 4.784, 8.765], [9.12, 7.756, 10.504], [9.149, 4.119, 7.777], [7.395, 3.676, 12.951], [2.651, 0.53, 7.655], [6.065, 6.432, 10.796], [9.586, 7.378, 6.763], [9.504, 0.503, 5.338], [8.792, 3.213, 5.338], [6.974, 1.133, 5.148], [3.335, 2.071, 11.092], [6.045, 9.573, 6.493], [4.061, 0.625, 11.241], [5.433, 1.809, 7.036], [8.686, 4.574, 6.283], [9.903, 9.352, 12.475], [8.672, 8.799, 11.607], [1.45, 4.932, 11.165], [1.196, 0.878, 8.289], [0.874, 10.633, 19.11], [10.424, 8.464, 5.866], [7.92, 2.807, 19.076], [4.282, 2.77, 19.036], [0.885, 3.226, 18.854], [8.012, 6.77, 17.509], [9.608, 1.443, 20.9], [2.761, 4.066, 18.501], [6.054, 7.7, 17.356], [7.855, 5.347, 18.994], [4.362, 1.45, 17.19], [9.52, 4.112, 18.536], [9.657, 9.588, 18.661], [6.093, 9.294, 18.584], [6.108, 5.222, 22.289], [2.228, 5.656, 17.274], [4.359, 9.174, 22.654], [6.198, 10.534, 16.942], [4.359, 7.806, 21.183], [4.5, 5.316, 18.485], [2.603, 3.971, 20.703], [6.107, 6.69, 20.894], [9.611, 3.971, 20.706], [9.607, 5.22, 22.292], [2.605, 1.442, 20.898], [7.758, 1.48, 17.448], [4.355, 3.924, 22.654], [0.86, 9.17, 22.655], [2.003, 8.059, 12.503], [9.606, 6.69, 20.899], [7.844, 1.152, 15.415], [0.86, 3.924, 22.666], [0.857, 1.113, 22.716], [7.857, 1.117, 22.714], [4.409, 10.548, 18.693], [7.854, 6.368, 22.713], [6.114, 3.969, 20.706], [4.358, 1.115, 22.708], [6.917, 5.04, 16.794], [4.358, 2.556, 21.182], [6.115, 9.219, 20.7], [9.657, 1.982, 15.208], [0.857, 7.805, 21.18], [0.856, 6.367, 22.713], [7.858, 7.807, 21.181], [0.828, 7.2, 16.813], [6.08, 2.617, 17.3], [0.816, 8.086, 18.845], [0.717, 3.124, 14.345], [9.946, 0.782, 17.204], [9.608, 10.467, 22.286], [2.595, 9.539, 18.608], [2.644, 8.29, 16.954], [5.073, 1.232, 15.182], [2.609, 6.691, 20.898], [6.11, 10.47, 22.285], [9.61, 9.22, 20.699], [9.383, 8.4, 17.024], [6.188, 4.159, 18.577], [7.912, 8.077, 19.092], [0.857, 2.558, 21.19], [7.86, 2.56, 21.187], [2.607, 10.467, 22.285], [7.863, 3.925, 22.664], [4.924, 5.94, 15.574], [7.855, 10.55, 18.849], [2.606, 5.219, 22.29], [6.111, 1.441, 20.895], [4.232, 8.058, 19.041], [4.359, 6.367, 22.716], [7.861, 9.174, 22.656], [4.15, 6.878, 17.224], [2.607, 9.219, 20.698], [6.672, 9.556, 14.325], [4.899, 7.273, 11.379], [3.177, 3.172, 16.724], [2.587, 4.298, 14.873], [0.035, 7.494, 15.017], [-0.203, 0.233, 14.521], [2.092, 5.395, 12.586], [-0.085, 0.15, 13.009], [8.901, 8.737, 14.667], [3.916, 3.132, 13.808], [0.918, 0.957, 17.795], [6.422, 0.244, 15.301], [5.683, 8.826, 11.567], [-0.083, 3.035, 12.958], [6.393, 2.408, 13.114], [-0.079, 1.463, 12.22], [6.425, 8.797, 12.993], [7.611, 6.891, 15.405], [9.939, 5.809, 17.492]]}, "run_times": ["melt and quench of 2 cells with the learned potential PET-MAD, 64 runs (162 atoms): 1,854 to 4,591 s each on 4 vCPUs (AMD EPYC, Intel Xeon).", "r²SCAN relaxation, 128 runs (162 atoms): 320 to 6,192 s each on 16 vCPUs (AMD EPYC, Intel Xeon).", "HSE06 single point, 4 runs (162 atoms): 455 to 1,738 s each on 16 vCPUs (AMD EPYC, Intel Xeon)."]}